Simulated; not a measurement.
{"formula": "SrFe4Al8", "space_group": "I4/mmm", "property": "relaxed structure and formation energy", "method": {"name": "r²SCAN", "program": "dft", "known_error": "On magnetic metals in our tests, it missed measured formation enthalpies by 0.08 eV per atom and volumes by 2% on average. Its competing phases and elements may have used any of our builds. Put on one zero, their energies agreed within 0.13 meV per atom in nine of ten, but about one magnetic run in fifty ended in another state."}, "notes": ["A learned potential took the relaxation's first steps, and DFT finished it. No distortion of lower symmetry was looked for, except any that an order of spins or orbitals brings, so the crystal may be unstable against one.", "The hull is built from a list of measured and predicted phases of these elements, in the same method. Most of those were relaxed by a learned potential and then loosely by DFT, which in a few left the potential's cell as it was.", "In our tests the cohesive energies of 22 transition metals missed by 0.4 eV per atom on average, and a compound carries its elements' errors in proportion.", "The states at the Fermi level are averaged over about 0.1 eV.", "A label such as Al1 counts that element's sites, in the structure's order.", "Our list of phases has no other structure of this formula, so none was compared.", "r²SCAN puts the magnetic metals Cr, Fe and Co too low in energy beside many of their compounds, so one that has been made can seem unstable, most of all where that element is among its competing phases. In our tests, the formation energies of CoSb, Co₂P, Zr₂Co, HfCo₂, FeGe, FeSi and Cr₃Si lay about 0.1 to 0.2 eV per atom above measured ones, but those of Pt's alloys with Cr or Fe (CrPt₃, FePt, FePt₃ and Fe₃Pt) lay about as far below.", "r²SCAN can give a metal moments that are too large, or that the real one lacks, and can choose the wrong order."], "structure": {"cell": {"a": 8.887, "c": 5.052}, "sites": [["Sr", "2a", 0, 0, 0], ["Fe", "8f", 0.25, 0.25, 0.25], ["Al", "8i", 0.343, 0, 0], ["Al", "8j", 0.2694, 0.5, 0]], "relaxed_in": "r²SCAN", "before_relaxation": {"source": "a calculated one from the Alexandria database", "space_group": "I4/mmm", "cell": {"a": 8.828, "c": 5.073}, "sites": [["Sr", "2a", 0, 0, 0], ["Fe", "8f", 0.25, 0.25, 0.25], ["Al", "8i", 0.3413, 0, 0], ["Al", "8j", 0.2708, 0.5, 0]]}}, "values": {"formation_energy_eV_per_atom": -0.249, "energy_above_hull_meV_per_atom": 13, "cohesive_energy_eV_per_atom": 4.03, "band_gap_eV": 0.0, "states_at_fermi_level_per_eV_per_atom": 0.48, "unenhanced_sommerfeld_coefficient_mJ_per_K2_per_mol_of_atoms": 1.13, "density_g_per_cm3": 4.38, "volume_Å3_per_atom": 15.35, "magnetic_order": "ferromagnetic", "kind_of_order_is_decided_in_this_method": true, "net_moment_μB_per_formula_unit": 8.3, "dimensions_of_bonding": 3, "is_polar": false, "nearest_neighbours_Å": {"Fe–Fe": 2.53, "Fe–Al": 2.56, "Sr–Al": 3.05}, "neighbours": {"Sr": "12 Al (4 at 3.05 and 8 at 3.25 Å) and 8 Fe at 3.39 Å", "Fe": "2 Fe at 2.53 Å, 8 Al (4 at 2.56 and 4 at 2.69 Å) and 2 Sr at 3.39 Å [icosahedron]", "Al1": "4 Fe at 2.69 Å, 9 Al (5 at 2.72 to 2.79 and 4 at 3.21 Å) and 1 Sr at 3.05 Å", "Al2": "4 Fe at 2.56 Å, 6 Al (2 at 2.72, 2 at 2.77 and 2 at 2.90 Å) and 2 Sr at 3.25 Å [distorted icosahedron]"}, "lowest_mixture_of_other_formulas": [{"formula": "Fe3Al4", "space_group": "C2/m", "share_of_atoms": 0.538, "formation_energy_eV_per_atom": -0.251, "structure_is_by_analogy": true}, {"formula": "FeAl2", "space_group": "I4/mmm", "share_of_atoms": 0.231, "formation_energy_eV_per_atom": -0.251, "structure_is_by_analogy": true}, {"formula": "SrAl2", "space_group": "Imma", "share_of_atoms": 0.231, "formation_energy_eV_per_atom": -0.3, "structure_is_from": "the Materials Project"}], "energy_above_that_mixture_meV_per_atom": 13}, "notes_on_the_results": {"notes": ["The formation energy is relative to fcc Sr (ferromagnetic in r²SCAN, unlike the real metal; the moments lower that metal by about 8 meV per Sr atom), ferromagnetic bcc Fe and fcc Al.", "The relaxed crystal is itself among the listed phases, one built by analogy with a form of CaFe₄Al₈."]}, "run_times": {"relaxation_and_ground_state": ["The learned potential PET-OMat, first guess at the structure, which DFT may not use (13 atoms): 9 s on 4 vCPUs (AMD EPYC).", "r²SCAN single point, 5 runs (13 atoms): from 9 s (45 k-points, spin-polarised) to 17 s (256 k-points, spin-polarised, light settings) on 4 vCPUs (AMD EPYC), summing to 63 s.", "r²SCAN single point, 19 runs (spin-polarised): from 6 s (13 atoms, 180 k-points, light settings) to 91 s (52 atoms, 160 k-points) on 16 vCPUs (AMD EPYC), summing to 7.3 min.", "r²SCAN relaxation, 5 runs (spin-polarised): from 13 s (13 atoms, 180 k-points, 6 steps) to 42 s (52 atoms, 60 k-points, 4 steps) on 16 vCPUs (AMD EPYC), summing to 2.3 min.", "r²SCAN single point with band energies (13 atoms, 640 k-points, bands at 140 k-points, spin-polarised): 22 s on 16 vCPUs (AMD EPYC).", "Together these used 2.8 vCPU-hours."]}}